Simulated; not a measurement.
{"formula": "LiBiO2", "space_group": "Ibam", "property": "large polarons", "method": {"name": "r²SCAN+rVV10, by Fröhlich's model and Feynman's solution of it, from the band masses, the Born charges and the vibrations at Γ, with the response to a field in r²SCAN", "program": "dft", "known_error": "In our tests on six simple semiconductors and halides, the electrons' coupling lay within 20% of the value that follows from measurements in five (listed by Devreese, arXiv:cond-mat/0004497) and was half of it in CuCl (whose measured phonon we took from memory), and holes, edges of d or f bands and compounds of Pb, Bi or Po weren't tested."}, "notes": ["Spin–orbit coupling is left out. Where an edge is made of the levels of Bi, other than s levels, it can change that carrier's mass severalfold, and the other values change with the mass.", "Masses are in electron masses, at the polar phonons' energy from each band edge, and α is the Fröhlich coupling. The model leaves out short-range forces, which can trap a carrier whatever its α.", "Here k is in the reciprocal vectors of the cell that is given.", "The remaining notes are on the crystal's structure and ground state.", "Without spin–orbit coupling, a wide gap in r²SCAN+rVV10 of an oxide of Bi is typically within about 10% of the measured edge of absorption.", "With spin–orbit coupling a gap in r²SCAN+rVV10 is usually too narrow, so it needn't be nearer the real one than the gap without."], "caution": "Some of these results are doubtful; see the notes after them.", "structure": {"cell": {"a": 5.301, "b": 18.138, "c": 4.658}, "sites": [["Li", "8g", 0, 0.2488, 0.25], ["Bi", "8j", 0.2434, 0.0896, 0], ["O", "8j", 0.153, 0.9167, 0], ["O", "8j", 0.2462, 0.7021, 0]], "relaxed_in": "r²SCAN+rVV10", "starting_structure": "a calculated one from the Materials Project"}, "values": {"electron_frohlich_coupling": null, "electron_polaron_binding_meV": null, "electron_polaron_mass_m_e": null, "hole_frohlich_coupling": null, "hole_polaron_binding_meV": null, "hole_polaron_mass_m_e": null, "mean_longitudinal_polar_phonon_meV": null}, "ground_state": {"method": "r²SCAN+rVV10", "program": "dft", "energy_above_hull_meV_per_atom": 0, "magnetic_order": "none"}, "notes_on_the_results": {"notes": ["A vibration at Γ is imaginary, at 107i cm⁻¹, so the crystal would distort. That vibration's kinetic energy is 95% O.", "ε∞ is 5.00. What follows is for the undistorted crystal, and leaves out any vibration that stays imaginary with the long wave's own field. By the others, 1/ε∞ − 1/ε₀, as a mean over directions, is 0.237. The longitudinal polar modes that screen most lie between 4 and 85 meV. One mean stands for them only roughly. Of all this, only ε∞ counts as a value.", "Electrons, at a point near k = (0.5, 0.4, 0.32): the conductivity mass is 0.33, and α uses ⟨√m⟩² = 0.46. Summed over the polar modes, α is 4.61, and with a mean phonon of 23 meV the length √(ħ/2mω) is 19.0 Å. The polaron is bound by 114 meV, and its mass is 4.0. With the band's anisotropy, the coupling is taken to add to the polaron's mass as α = 6.80 would in a round band. By direction and band, the masses run from about 0.17 to 7.6 or more, so one mass stands for them only roughly. The polaron's mass is unsure, since at so strong a coupling it rises steeply with any error in α, and the carrier may trap itself. None of these numbers for the electrons counts as a value, since the crystal would distort.", "Holes, at a point near k = (0.52, 0, 0.37): the conductivity mass is 0.88, and α uses ⟨√m⟩² = 1.2. Summed over the polar modes, α is 7.61, and with a mean phonon of 23 meV the length √(ħ/2mω) is 11.7 Å. The polaron is bound by 207 meV, and its mass is 86. With the band's anisotropy, the coupling is taken to add to the polaron's mass as α = 9.75 would in a round band. By direction and band, the masses run from about 0.43 to 8.6 or more, so one mass stands for them only roughly. The polaron's binding and mass are unsure, since so strongly coupled a carrier may well trap itself and hop, which a large polaron's model doesn't describe. None of these numbers for the holes counts as a value, since the crystal would distort."]}, "run_times": {"this_property": ["r²SCAN+rVV10 finite-difference Γ-point phonons with their ground state (16 atoms, 64 k-points): 78 s on 16 vCPUs (Intel Xeon).", "r²SCAN DFPT permittivity and Born charges with their ground state (16 atoms, 64 k-points, 432-point k-mesh for the density and further k-points of its own for the field's response): 42 s on 16 vCPUs (AMD EPYC).", "r²SCAN+rVV10 single point with band energies, 2 runs (16 atoms, 48 k-points): 17 s (bands at 393 k-points) and 17 s (bands at 197 k-points) on 16 vCPUs (Intel Xeon).", "r²SCAN+rVV10 single point with band energies, 2 runs (16 atoms, 48 k-points, bands at 1 k-point): 9 s each on 4 vCPUs (Intel Xeon).", "Together these used 42 vCPU-minutes."]}}